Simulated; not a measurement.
{"formula": "Sr3Cr2NbO9", "space_group": "P-3m1", "property": "band gap", "method": {"name": "HSE06, without phonons or spin–orbit coupling", "program": "The DFT code for HSE06 without symmetry, with its own PAW data, and the DFT code for the rest", "known_error": "In our tests on 44 magnetic insulators of 3d metals, HSE06 missed the measured gap, mostly an edge of absorption, by 0.7 eV on average, and was usually too wide."}, "notes": ["Whether the gap is direct is judged in the zone of the magnetic cell, which is twice as large as the crystal's primitive cell and folds its bands.", "HSE06 can hold up moments and open a false gap in a compound that is really a metal, as many with one d electron or a mixed valence are.", "The remaining notes are on the crystal's structure and ground state.", "r²SCAN+U can choose the wrong magnetic order, or give one to a crystal that really has none."], "caution": "The crystal's structure or ground state is in some doubt; see the notes after the results.", "values": {"band_gap_eV": 1.3, "gap_type": "indirect", "least_direct_gap_eV": 1.34, "sizes_of_the_largest_moments_within_atomic_spheres_μB": {"Cr": 2.23}}, "structure": {"cell": {"a": 5.513, "c": 6.769}, "sites": [["Sr", "1a", 0, 0, 0], ["Sr", "2d", "1/3", "2/3", 0.322], ["Cr", "2d", "1/3", "2/3", 0.8425], ["Nb", "1b", 0, 0, 0.5], ["O", "3e", 0.5, 0, 0], ["O", "6i", 0.1683, 0.8317, 0.669]], "relaxed_in": "r²SCAN+U (U = 1 eV on Cr)", "starting_structure": "a calculated one from the Alexandria database"}, "ground_state": {"method": "r²SCAN+U", "program": "dft", "energy_above_hull_meV_per_atom": 17, "band_gap_eV": 0.27, "magnetic_order": "antiferromagnetic"}, "notes_on_the_results": {"notes": ["HSE06 was run without symmetry, from five starts, in each of which it was first converged with the atoms moved at random by about 0.03 Å in each coordinate.", "All five reached the state that is given.", "That state lies 1.2 meV per atom below the one that HSE06 reaches from the usual start, with symmetry, on the same structure.", "Further starts, or a larger cell, might reach a lower state.", "The structure wasn't relaxed in HSE06's state, and any distortion would change the gap.", "The remaining notes are on the crystal's structure and ground state.", "The pattern of the opposed spins is in doubt, since the order that was lowest in rougher runs seems to lack a change of structure by which the ground state gained.", "In its magnetic order, a distortion strains the crystal by up to 1.0% and shifts atoms by up to 0.05 Å, which is averaged out in the structure that is given."]}, "run_times": {"this_property": ["HSE06 single point with band energies, 2 runs (30 atoms, 24 k-points, spin-polarised): 3.2 min (bands at 5 k-points) and 4.1 min (bands at 7 k-points) on 16 vCPUs (AMD EPYC).", "PBEsol+U single point, 6 runs (30 atoms, 8 k-points, spin-polarised): 18 to 41 s each on 4 vCPUs (AMD EPYC), summing to 2.9 min.", "PBEsol+U search for the lowest filling of the orbitals (30 atoms, 8 k-points, spin-polarised, light settings): 5.4 min on 4 vCPUs (AMD EPYC).", "HSE06 single point with band energies (30 atoms, 24 k-points, bands at 5 k-points, spin-polarised): 22 min on 16 vCPUs (AMD EPYC).", "HSE06 single point with band energies (30 atoms, 24 k-points, spin-polarised, from the usual start, bands at 12 k-points): 11 min on 16 vCPUs (Intel Xeon).", "HSE06 search for a lower state (30 atoms, 24 k-points, spin-polarised, without symmetry, with all 5 starts and their SCFs on moved atoms, bands at 12 k-points): 80 min on 16 vCPUs (Intel Xeon).", "Together these used 33 vCPU-hours."]}}